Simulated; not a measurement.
{"formula": "Sn3Se2S2", "space_group": "C2/m", "property": "lattice thermal conductivity", "of": {"temperature_K": 600}, "method": {"name": "the phonons' Boltzmann equation with three-phonon, four-phonon and isotope scattering, and wave-like tunnelling between branches, on forces from r²SCAN+rVV10", "program": "The DFT code, phono3py 4.13 and FourPhonon 1.3, with our own scripts for the force constants", "known_error": "In our tests near 300 K, some in PBEsol, crystals that were too anharmonic for this method or had imaginary modes came out at 0.3 to 4 times the measured value."}, "notes": ["The crystal is taken as perfectly ordered, and any mixing of its elements on one kind of site, as in a solid solution, would usually lower the conductivity, and greatly if their masses differ widely.", "An element's sites are numbered in the order in which the structure lists them.", "Wavevectors q are in the reciprocal axes of the conventional cell.", "The values leave out spin–orbit coupling."], "caution": "Some of these results are doubtful; see the notes after them.", "structure": {"cell": {"a": 15.03, "b": 3.884, "c": 6.374, "beta": 105.11}, "sites": [["Sn", "2a", 0, 0, 0], ["Sn", "4i", 0.2492, 0, 0.2623], ["Se", "4i", 0.4203, 0, 0.72], ["S", "4i", 0.1522, 0, 0.8501]], "relaxed_in": "r²SCAN+rVV10", "starting_structure": "a calculated one from the Alexandria database"}, "values": {"conductivity_W_per_m_K": null}, "ground_state": {"method": "r²SCAN+rVV10", "program": "dft", "energy_above_hull_meV_per_atom": 70, "magnetic_order": "none"}, "notes_on_the_results": {"notes": ["The conductivity isn't settled, since at 600 K the calculated widths of its phonons are on average 9.1% of their frequencies, and we trust this perturbation theory only up to 8%. The fitted force constants give no imaginary phonon.", "Much of the heat would pass by tunnelling between modes, which this method overestimates in a crystal of weakly bound layers, chains or molecules. The solution itself came to 0.75 W/(m K), as a mean over directions. That and the figures below may be far off, and count as no values. In our tests, crystals that were too anharmonic mostly came out at 0.4 to 0.9 times their measured conductivities, but CuI at 4 times. The force constants were fitted to the forces in 206 randomly displaced supercells, with Born charges found by perturbation theory with r²SCAN.", "By direction, the solution came to 0.66 W/(m K) along a, 1.18 along b and 0.40 along c. The lowest isn't settled, since much of it is tunnelling between modes, which this method overestimates across weakly bound layers or chains.", "The heat capacity is 1.60 MJ/(m³ K). In displacements as large as classical thermal motion's, the cubic forces are 29% of the harmonic ones. The strongest bonds set that figure, which says little of a loosely held atom. Over all the modes, most of which carry little heat, the phonons' widths are on average 9.1% of their frequencies. Four-phonon collisions make 25% of the scattering of those that carry the heat.", "Half of the heat is carried by phonons below 33 cm⁻¹, and nine tenths below 120, in a spectrum that reaches 304. Half is carried by free paths of over 6.4 nm, in modes that hold 1.1% of the heat capacity. Half is carried by phonons that are faster than 1.8 km/s, and half by those that live longer than 3.7 ps. These medians follow whichever modes still carry the heat, so more scattering can raise them.", "By frequency, in steps of 20 cm⁻¹ from zero, the shares of the heat are 23, 34, 15, 6, 6, 6, 3, 1 and 2%, with 5% above 180. By branch, counted from the lowest at each wavevector, the first 6 carry 21, 22, 26, 4, 3 and 2%, and the other 15 together 23%.", "These are the 8 modes with the largest shares of the heat on this mesh of 1,530 wavevectors, each with its number of equivalent wavevectors, its frequency, speed and lifetime, and their joint share: branch 3 at q = (0, 1/17, 0), ×2, 22 cm⁻¹, 4.2 km/s, 22 ps, 3.6%; branch 3 at q = (0, 1/17, 1/9), ×4, 24 cm⁻¹, 3.6 km/s, 12 ps, 2.6%; branch 3 at q = (1/5, 1/17, −1/9), ×4, 29 cm⁻¹, 3.9 km/s, 7.2 ps, 1.8%; branch 3 at q = (1/5, 1/17, 0), ×4, 28 cm⁻¹, 4.0 km/s, 7.1 ps, 1.8%; branch 3 at q = (0, 0, 1/9), ×2, 17 cm⁻¹, 2.8 km/s, 18 ps, 1.6%; branch 2 at q = (0, 1/17, 0), ×2, 13 cm⁻¹, 2.5 km/s, 25 ps, 1.5%; branch 3 at q = (1/5, 0, 0), ×2, 18 cm⁻¹, 3.9 km/s, 12 ps, 1.4%; branch 3 at q = (1/5, 0, −1/9), ×2, 19 cm⁻¹, 3.5 km/s, 10 ps, 1.3%. The modes nearest Γ also stand for the longer waves that the mesh misses, so their shares, and those of the lowest frequencies, depend on the mesh. The four-phonon rates are sampled at random, so the lifetime and share of a mode that is scattered mostly that way can be far off.", "It would be 28% higher without four-phonon scattering, the same with one isotope of each element, and the same by relaxation times. Tunnelling between modes gives 24% of it, or 0.18 W/(m K), which is left out of the shares of the heat above. Our own correction for the longest sound waves, which phono3py's mesh samples poorly, gives 9% of the conductivity. In grains of 100 nm, whose walls scatter every phonon, it is 0.66 W/(m K), or 88% as much. That includes 0.18 W/(m K) of tunnelling, which was calculated again with the walls' scattering added to the modes' widths. Of the heat in those grains, tunnelling aside, half is carried below 40 cm⁻¹ and nine tenths below 129, and the lowest three branches carry 64%. Tunnelling isn't calculated again for the mean values without four-phonon scattering and with one isotope of each element, but is held at 0.18 W/(m K).", "By the fitted force constants, the lowest optical mode at Γ is 38 cm⁻¹, moving the atoms mostly along b, with 74% of its kinetic energy on Sn (47% on Sn2 and 27% on Sn1) and 24% on Se; and the lowest mode of the waves that double the cell, at q = (0, 0, 1/2), is 24 cm⁻¹, moving the atoms mostly along a, with 65% of its kinetic energy on Sn (41% on Sn2 and 24% on Sn1), 25% on Se and 10% on S. Under 40 cm⁻¹ the fit can be off by tens of cm⁻¹, and can hide a weak instability. A mode can be low because its atoms are heavy, so these shares needn't show which atom is held most loosely.", "At 600 K its phonons are strongly damped. Heat then also shifts their frequencies, which is left out, and can change the value by a third or more.", "A separate calculation of its harmonic spectrum, by frozen waves, found no imaginary mode at its own wavevectors.", "The remaining notes are on the crystal's structure and ground state.", "The crystal's relaxation moved far from the starting structure.", "Another structure of this formula, one from Alexandria in space group C2/m too but with its atoms arranged differently, lies 26 meV per atom below the crystal.", "In r²SCAN+rVV10, a gap as narrow as this crystal's is often half the real one, or less."]}, "run_times": {"this_property": ["Drawing of randomly displaced supercells: 1 s on 4 vCPUs (Intel Xeon).", "r²SCAN+rVV10 single point, 210 runs: from 11 s (21 atoms, 36 k-points) to 1.8 min (35 atoms, 32 k-points) on 16 vCPUs, summing to 1.7 h.", "r²SCAN DFPT permittivity and Born charges with their ground state (7 atoms, 225 k-points, 1,350-point k-mesh for the density and further k-points of its own for the field's response): 2.1 min on 16 vCPUs (Intel Xeon).", "phono3py and FourPhonon, phonon Boltzmann transport with three-phonon scattering and randomly sampled four-phonon processes, after a fit of force constants to given forces (7 atoms, 1,530 three-phonon q-points): 6.2 min on 16 vCPUs (Intel Xeon).", "Together these used 30 vCPU-hours."]}}